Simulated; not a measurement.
{"material": "Hf0.5Zr0.5O2 with Ga on 9.38% of the cation sites and V on 9.38% of the cation sites, stress-free", "wanted": "its permittivity, stiffness and piezoelectric constants", "series": ["Hf0.5Zr0.5O2 with 3 X on cation sites and 3 V on cation sites, in a cell of 32 formula units, stress-free: the element X changes", "Hf0.5Zr0.5O2 with n Ga on cation sites and n V on cation sites, in a cell of 32 formula units, stress-free: the number n changes", "Fluorite oxides with 3 Ga on cation sites and 3 V on cation sites, in a cell of 32 formula units, stress-free: the host changes"], "method": "Plane-wave PAW DFT in our DFT code, at 0 K, in a neutral periodic cell of 32 formula units, Hf13Zr13Ga3V3O64, with a smooth cutoff centred at 570 eV (510 in HSE06). Structures were searched with the learned potential PET-MAD, and relaxed on the forces of r²SCAN+rVV10. The cations are in one fixed quasi-random arrangement. The search for the tetragonal phase leans against forms in which Hf and Zr lose their eighth bond, so such a form can lie lower. The cell's edges are relaxed and its angles held, but for the monoclinic one. Values in r²SCAN, PBEsol, LDA and HSE06 are each relaxed again in that functional, on its own lattice. Gaps are between the last filled and the first empty level on four k-points that include Γ, after a search for lower electronic states. Optical permittivities and Born charges are by perturbation theory, on k-points that our DFT code refines. The ions' harmonic response, the stiffness and the Berry phases are by finite differences on the k-point (¼, ¼, ¼), and in HSE06 on those four points.", "definitions": "Permittivities are relative and at fixed strain, stiffnesses are at fixed field, and piezoelectric constants are the proper ones. All are those of one domain, with no part from moving walls, hopping defects or a change of phase. Axes 1, 2 and 3 are x, y and z, which lie along or near each cell's a, b and c. In the polar phase a is the long axis, and c points along the polarisation as counted from the fluorite structure. The tetragonal phase has a cell like the fluorite's, and its fourfold axis is that of its largest shift, which is usually a. d33f is along c, with the plane across it clamped. A mean is a third of the trace. The effective polar frequency is that at which one vibration with all the Born charges' strength would give the ions' part of the permittivity. The shifts are means along axis 3, for a field or a strain along it, and linearity is tested only there. Coordinations are Hoppe's effective ones.", "known_errors": ["Mean errors of r²SCAN+rVV10 against measurements at room temperature, with marks that were set beforehand: monoclinic and polar fluorites' static permittivity, 17% on 4 values (mark 25%); bulk yttria-stabilised zirconia's static permittivity, 21% on 4 values (mark 20%) and 44% on 1 change with doping, which misses; doped tetragonal and cubic films' static permittivity, 41% on 6 values (mark 25%), which misses; yttria-stabilised zirconia's optical permittivity, 9% on 1 value (mark 10%).", "For HfO2 and its alloys alone, the sizes were off by these amounts: static permittivity −31 to +145% (8 values).", "For ZrO2 and its alloys alone, the sizes were off by these amounts: static permittivity −11 to +27% (6 values); optical permittivity +9% (1 value).", "Laboratories differ by up to about half on these permittivities. Stiffnesses, piezoelectric constants, strained films and uncompensated vacancies weren't checked against measurements.", "Against denser k-meshes, in one or two doped cells, the semilocal permittivities, stiffnesses and e33 moved by 0.2% at most, and the shears' e by under 2%, but the one k-point splits tetragonal HfO2's two equal principal values by up to 6%.", "In 16 polar cells VASP, along our DFT code's patterns of shifts, differed on average by 2.9% in the ions' part of ε33, 3.7% in e33 and 0.6% in C33.", "In 3 doped hafnias, the standard deviation between two or three quasi-random arrangements was 0 to 2% in the monoclinic phase's mean static permittivity, 1 to 5% in the polar one's, 18 to 39% in the tetragonal one's and 7 to 43% in e33.", "In 5 doped zirconias, the standard deviation between two or three quasi-random arrangements was 0 to 1% in the monoclinic phase's mean static permittivity, 1 to 10% in the polar one's, 2 to 7% in the tetragonal one's and 3 to 32% in e33."], "doubts": ["Some of these results are doubtful; see the notes after them."], "phases": {"polar orthorhombic (Pca2₁)": {"mean_static_permittivity": {"r²SCAN+rVV10": 32.4, "PBEsol": 32.6, "LDA": 31.5}, "static_permittivity_11_22_33": {"r²SCAN+rVV10": [30.0, 31.3, 35.7], "PBEsol": [30.0, 33.2, 34.7], "LDA": [27.4, 33.2, 34.0]}, "mean_optical_permittivity": {"r²SCAN+rVV10": 5.13, "PBEsol": 5.62, "LDA": 5.72}, "e33_C_per_m2": {"r²SCAN+rVV10": -1.44, "PBEsol": -1.28, "LDA": -1.84}, "e31_C_per_m2": {"r²SCAN+rVV10": -3.33, "PBEsol": -2.82, "LDA": -1.72}, "e32_C_per_m2": {"r²SCAN+rVV10": -1.97, "PBEsol": -1.82, "LDA": -2.11}, "e15_C_per_m2": {"r²SCAN+rVV10": -0.69, "PBEsol": -0.59, "LDA": -0.09}, "e24_C_per_m2": {"r²SCAN+rVV10": 0.66, "PBEsol": 0.67, "LDA": 0.86}, "d33_pm_per_V": {"r²SCAN+rVV10": -0.6, "PBEsol": -0.5, "LDA": -4.2}, "d31_pm_per_V": {"r²SCAN+rVV10": -13.7, "PBEsol": -11.4, "LDA": -2.3}, "d32_pm_per_V": {"r²SCAN+rVV10": -1.6, "PBEsol": -2.0, "LDA": -4.2}, "d15_pm_per_V": {"r²SCAN+rVV10": -14.7, "PBEsol": -14.2, "LDA": -0.2}, "d24_pm_per_V": {"r²SCAN+rVV10": 8.4, "PBEsol": 8.5, "LDA": 11.0}, "d33f_pm_per_V": {"r²SCAN+rVV10": -3.94, "PBEsol": -3.72, "LDA": -5.74}, "C11_C22_C33_GPa": {"r²SCAN+rVV10": [230, 353, 360], "PBEsol": [235, 336, 342], "LDA": [310, 361, 356]}, "C23_C13_C12_GPa": {"r²SCAN+rVV10": [133, 74, 98], "PBEsol": [128, 77, 98], "LDA": [127, 104, 138]}, "C44_C55_C66_GPa": {"r²SCAN+rVV10": [73, 44, 84], "PBEsol": [67, 39, 77], "LDA": [69, 48, 87]}, "Hill_bulk_and_shear_moduli_GPa": {"r²SCAN+rVV10": [165, 77], "PBEsol": [162, 71], "LDA": [194, 78]}, "gap_eV": {"r²SCAN+rVV10": 2.13, "PBEsol": 1.91, "LDA": 1.74}, "lattice_constants_A": {"r²SCAN+rVV10": [5.29, 4.988, 5.035], "PBEsol": [5.279, 4.985, 5.03], "LDA": [5.204, 4.946, 4.98]}, "no_value": {"r²SCAN": "It relaxed to a structure nearer to the Pbcn phase. It ended 0.21 Å rms from the pure Pbcn phase, with 0 atoms over 0.7 Å from its sites, and 17% of the way to the polar phase.", "HSE06": "It relaxed to a structure nearer to the Pbcn phase. It ended 0.13 Å rms from the pure Pbcn phase, with 0 atoms over 0.7 Å from its sites, and 1% of the way to the monoclinic phase."}, "what_explains_them_in_r²SCAN+rVV10": {"volume_per_cation_site_A3": 33.21, "density_g_per_cm3": 7.644, "by_element": {"Ga": {"coordination": 4.8, "bond_A": 1.96, "bader_charge_e": 2.01, "mean_born_charge_e": 3.5, "shift_against_O_pm_per_MV_per_cm": 0.62, "shift_against_O_pm_per_percent_of_strain": -1.19}, "Hf": {"coordination": 6.3, "bond_A": 2.109, "bader_charge_e": 2.73, "mean_born_charge_e": 5.34, "shift_against_O_pm_per_MV_per_cm": 1.4, "shift_against_O_pm_per_percent_of_strain": -0.79}, "Zr": {"coordination": 6.4, "bond_A": 2.128, "bader_charge_e": 2.69, "mean_born_charge_e": 5.37, "shift_against_O_pm_per_MV_per_cm": 1.14, "shift_against_O_pm_per_percent_of_strain": -1.19}, "V": {"coordination": 4.5, "bond_A": 1.809, "bader_charge_e": 2.36, "mean_born_charge_e": 5.49, "shift_against_O_pm_per_MV_per_cm": 1.39, "shift_against_O_pm_per_percent_of_strain": -1.07}, "O": {"coordination": 2.9, "bond_A": 2.056, "bader_charge_e": -1.3, "mean_born_charge_e": -2.6}}, "largest_shear_stress_that_the_held_shape_leaves_GPa": 1.0, "anions'_mean_polar_shift_A": 0.19, "effective_polar_frequency_per_cm": 258, "ions'_part_of_the_permittivity_33": {"linear": 30.6, "between fields of ±1 MV/cm": 31.0}, "with_the_ions_clamped": {"e33_C_per_m2": 0.51, "C33_GPa": 443}, "ions'_part_of_e33_C_per_m2": {"linear": -1.94, "between strains of ±0.5%": -1.94}}}, "tetragonal (P4₂/nmc)": {"mean_static_permittivity": {"r²SCAN+rVV10": 30.4, "r²SCAN": 29.3, "PBEsol": 31.1, "LDA": 32.8, "HSE06": 27.1}, "static_permittivity's_principal_values": {"r²SCAN+rVV10": [18.4, 32.0, 40.8], "r²SCAN": [18.3, 29.9, 39.7], "PBEsol": [19.4, 31.7, 42.2], "LDA": [19.4, 33.1, 45.8], "HSE06": [17.8, 27.4, 36.2]}, "mean_optical_permittivity": {"r²SCAN+rVV10": 5.03, "r²SCAN": 4.98, "PBEsol": 5.48, "LDA": 5.53, "HSE06": 4.59}, "Hill_bulk_and_shear_moduli_GPa": {"r²SCAN+rVV10": [154, 58]}, "gap_eV": {"r²SCAN+rVV10": 2.52, "r²SCAN": 2.49, "PBEsol": 2.18, "LDA": 2.22, "HSE06": 3.82}, "lattice_constants_A": {"r²SCAN+rVV10": [5.261, 5.021, 5.042], "r²SCAN": [5.296, 5.031, 5.062], "PBEsol": [5.256, 5.019, 5.043], "LDA": [5.183, 4.982, 4.994], "HSE06": [5.295, 5.027, 5.059]}, "share_of_Hf_and_Zr_with_eight_bonds_of_those_that_vacancies_allow": {"r²SCAN+rVV10": 0.38, "r²SCAN": 0.27, "PBEsol": 0.38, "LDA": 0.42, "HSE06": 0.23}, "what_explains_them_in_r²SCAN+rVV10": {"volume_per_cation_site_A3": 33.3, "density_g_per_cm3": 7.624, "by_element": {"Ga": {"coordination": 4.1, "bond_A": 1.883, "bader_charge_e": 2.0, "mean_born_charge_e": 3.33, "shift_against_O_pm_per_MV_per_cm": 1.29}, "Hf": {"coordination": 6.3, "bond_A": 2.116, "bader_charge_e": 2.73, "mean_born_charge_e": 5.28, "shift_against_O_pm_per_MV_per_cm": 1.49}, "Zr": {"coordination": 6.2, "bond_A": 2.126, "bader_charge_e": 2.69, "mean_born_charge_e": 5.4, "shift_against_O_pm_per_MV_per_cm": 1.52}, "V": {"coordination": 4.5, "bond_A": 1.796, "bader_charge_e": 2.36, "mean_born_charge_e": 5.39, "shift_against_O_pm_per_MV_per_cm": 0.91}, "O": {"coordination": 2.8, "bond_A": 2.045, "bader_charge_e": -1.31, "mean_born_charge_e": -2.58}}, "largest_shear_stress_that_the_held_shape_leaves_GPa": 0.5, "anions'_mean_tetragonal_shift_along_a_b_c_A": [0.38, 0.06, 0.02], "effective_polar_frequency_per_cm": 264, "ions'_part_of_the_permittivity_33": {"linear": 34.7, "between fields of ±1 MV/cm": 35.0}}}, "monoclinic (P2₁/c)": {"mean_static_permittivity": {"r²SCAN+rVV10": 21.4, "r²SCAN": 21.6, "PBEsol": 22.4, "LDA": 21.7, "HSE06": 21.0}, "static_permittivity's_principal_values": {"r²SCAN+rVV10": [16.5, 22.6, 25.2], "r²SCAN": [16.7, 22.8, 25.4], "PBEsol": [17.4, 23.7, 26.2], "LDA": [16.8, 23.2, 25.2], "HSE06": [16.2, 21.9, 24.7]}, "mean_optical_permittivity": {"r²SCAN+rVV10": 4.95, "r²SCAN": 4.91, "PBEsol": 5.41, "LDA": 5.46, "HSE06": 4.52}, "Hill_bulk_and_shear_moduli_GPa": {"r²SCAN+rVV10": [195, 81]}, "gap_eV": {"r²SCAN+rVV10": 2.31, "r²SCAN": 2.34, "PBEsol": 2.0, "LDA": 1.93, "HSE06": 3.69}, "lattice_constants_A": {"r²SCAN+rVV10": [5.344, 5.082, 5.08], "r²SCAN": [5.364, 5.097, 5.092], "PBEsol": [5.328, 5.078, 5.093], "LDA": [5.268, 5.033, 5.058], "HSE06": [5.358, 5.096, 5.087]}, "what_explains_them_in_r²SCAN+rVV10": {"angles_deg": [90.0, 90.0, 97.9], "volume_per_cation_site_A3": 34.16, "density_g_per_cm3": 7.431, "by_element": {"Ga": {"coordination": 4.9, "bond_A": 1.949, "bader_charge_e": 2.01, "mean_born_charge_e": 3.46, "shift_against_O_pm_per_MV_per_cm": 0.77}, "Hf": {"coordination": 6.3, "bond_A": 2.109, "bader_charge_e": 2.72, "mean_born_charge_e": 5.25, "shift_against_O_pm_per_MV_per_cm": 0.63}, "Zr": {"coordination": 6.4, "bond_A": 2.122, "bader_charge_e": 2.68, "mean_born_charge_e": 5.34, "shift_against_O_pm_per_MV_per_cm": 0.68}, "V": {"coordination": 4.4, "bond_A": 1.806, "bader_charge_e": 2.36, "mean_born_charge_e": 5.43, "shift_against_O_pm_per_MV_per_cm": 0.63}, "O": {"coordination": 2.9, "bond_A": 2.052, "bader_charge_e": -1.3, "mean_born_charge_e": -2.57}}, "largest_shear_stress_that_the_held_shape_leaves_GPa": 1.4, "effective_polar_frequency_per_cm": 327, "ions'_part_of_the_permittivity_33": {"linear": 17.5, "between fields of ±1 MV/cm": 17.6}}}}, "changes": {"from": "Hf0.5Zr0.5O2, stress-free", "the polar phase's mean static permittivity": {"r²SCAN+rVV10": 9.5, "PBEsol": 8.4, "LDA": 8.8, "methods_agree_on_the_sign": "yes"}, "the polar phase's e33, in C/m²": {"r²SCAN+rVV10": 0.08, "PBEsol": 0.16, "LDA": -0.23, "methods_agree_on_the_sign": "no"}, "the polar phase's d33 with its plane clamped, in pm/V": {"r²SCAN+rVV10": -0.06, "PBEsol": 0.1, "LDA": -1.58, "methods_agree_on_the_sign": "no"}, "the tetragonal phase's mean static permittivity": {"r²SCAN+rVV10": -29.8, "r²SCAN": -48.0, "PBEsol": -32.3, "LDA": -13.4, "HSE06": -35.8, "methods_agree_on_the_sign": "yes"}, "the monoclinic phase's mean static permittivity": {"r²SCAN+rVV10": 2.9, "r²SCAN": 2.8, "PBEsol": 3.0, "LDA": 3.2, "HSE06": 2.9, "methods_agree_on_the_sign": "yes"}}, "r²SCAN+rVV10_structure_of_the_polar_phase": {"cell_A": [[10.579, 0.0, 0.0], [0.0, 9.975, 0.0], [0.0, 0.0, 10.07]], "fractional_positions": {"Ga": "0.9790 0.0008 0.9998; 0.5037 0.7389 0.7271; 0.4846 0.5016 0.4905", "Hf": "0.9850 0.9980 0.5038; 0.0131 0.7637 0.2507; 0.9913 0.5008 0.4998; 0.0112 0.2480 0.7541; 0.7309 0.7580 0.4980; 0.7395 0.2713 0.5101; 0.5151 0.7592 0.2500; 0.4740 0.4880 0.0062; 0.5139 0.2561 0.7498; 0.2612 0.0010 0.2419; 0.2309 0.7535 0.0098; 0.2345 0.7666 0.4980; 0.2272 0.2546 0.0022", "Zr": "0.0071 0.7592 0.7518; 0.9797 0.4887 0.0059; 0.0191 0.2558 0.2574; 0.7612 0.9869 0.7497; 0.7679 0.9942 0.2443; 0.7305 0.7486 0.9990; 0.7605 0.4888 0.2624; 0.7328 0.2623 0.0021; 0.4819 0.9711 0.9829; 0.4891 0.9933 0.5076; 0.2606 0.9910 0.7548; 0.2678 0.4893 0.2622; 0.2480 0.2698 0.5146", "V": "0.7858 0.4970 0.7413; 0.5279 0.2317 0.2296; 0.2849 0.5127 0.7423", "O": "0.8446 0.8362 0.8605; 0.8877 0.8577 0.6187; 0.8619 0.8577 0.3711; 0.8940 0.8672 0.1164; 0.9407 0.5811 0.8186; 0.8195 0.5951 0.5889; 0.9284 0.5962 0.3320; 0.8144 0.5906 0.0817; 0.8411 0.3648 0.8679; 0.9070 0.3664 0.6254; 0.8697 0.3565 0.3799; 0.8845 0.3532 0.1289; 0.9278 0.0853 0.8358; 0.8271 0.1041 0.5877; 0.9249 0.0957 0.3330; 0.8149 0.0977 0.0779; 0.5928 0.8452 0.8571; 0.6401 0.8995 0.6121; 0.6113 0.9043 0.3658; 0.6374 0.8924 0.1120; 0.6973 0.5985 0.8322; 0.5694 0.6537 0.5736; 0.6826 0.6674 0.3208; 0.5657 0.6489 0.0793; 0.5798 0.3568 0.9054; 0.6747 0.3806 0.6735; 0.6290 0.4180 0.4142; 0.6305 0.3833 0.1458; 0.6688 0.1316 0.8454; 0.5783 0.1634 0.5756; 0.6743 0.1781 0.3172; 0.5612 0.1450 0.0910; 0.3429 0.8585 0.8814; 0.3899 0.8531 0.6296; 0.3611 0.8790 0.3762; 0.3885 0.8511 0.1244; 0.4350 0.5941 0.8225; 0.3151 0.6010 0.5937; 0.4267 0.6084 0.3395; 0.3157 0.5870 0.0835; 0.3343 0.3781 0.8738; 0.4131 0.3810 0.6308; 0.3660 0.3726 0.3910; 0.3932 0.3421 0.1363; 0.4279 0.0922 0.8245; 0.3301 0.0994 0.5811; 0.4374 0.1197 0.3167; 0.3205 0.0858 0.0667; 0.0966 0.8808 0.8906; 0.1361 0.8944 0.6300; 0.1099 0.8961 0.3814; 0.1478 0.8765 0.1413; 0.1894 0.6274 0.8247; 0.0716 0.6632 0.5754; 0.1782 0.6575 0.3321; 0.0654 0.6527 0.0777; 0.0813 0.3580 0.9015; 0.1655 0.3994 0.6593; 0.1182 0.3941 0.3925; 0.1381 0.3865 0.1377; 0.1785 0.1521 0.8284; 0.0772 0.1603 0.5787; 0.1876 0.1614 0.3336; 0.0734 0.1352 0.0902"}}, "notes_on_the_results": {"doubts": ["In every method the tetragonal cell has distorted with the cell's own period, and only 23 to 42% of the Hf and Zr that could have eight bonds keep them. That can halve its permittivity."]}, "run_times": ["one phase's search with PET-MAD, and its r²SCAN+rVV10 relaxations in our DFT code, 6 runs (96 atoms): 186 to 1,481 s each on 8 vCPUs (AMD EPYC, Intel Xeon).", "r²SCAN+rVV10 relaxations and responses to fields and strains, for 3 phases, in our DFT code (96 atoms): 4,361 s on 16 vCPUs (AMD EPYC).", "the phases relaxed again in r²SCAN, in our DFT code, with steps from PET-MAD (96 atoms): 229 s on 8 vCPUs (AMD EPYC).", "r²SCAN relaxations and responses to fields and strains, for 2 phases, in our DFT code (96 atoms): 1,017 s on 16 vCPUs (AMD EPYC).", "the phases relaxed again in PBEsol, in our DFT code, with steps from PET-MAD (96 atoms): 173 s on 8 vCPUs (AMD EPYC).", "PBEsol relaxations and responses to fields and strains, for 3 phases, in our DFT code (96 atoms): 1,508 s on 16 vCPUs (Intel Xeon).", "the phases relaxed again in LDA, in our DFT code, with steps from PET-MAD (96 atoms): 299 s on 8 vCPUs (AMD EPYC).", "LDA relaxations and responses to fields and strains, for 3 phases, in our DFT code (96 atoms): 1,746 s on 16 vCPUs (AMD EPYC).", "HSE06 relaxations and responses to fields and strains, for 3 phases, in our DFT code (96 atoms): 478 s on one H100."]}